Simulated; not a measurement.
{"formula": "Cu2C5NH4SBr", "space_group": "Pc", "property": "piezoelectric response", "method": {"name": "r²SCAN, from the Berry phases and stresses of strained cells, the Born charges and the vibrations at Γ, at 0 K", "program": "dft", "known_error": "In our tests of r²SCAN on three crystals like wurtzite, d₃₃ was 2 to 20% from the measured one, and a soft crystal's coefficients, or those whose electrons' and atoms' parts largely cancel, can be much further off."}, "notes": ["The H nuclei's zero-point motion is left out, and can change the response greatly where a hydrogen bond is short or a group of atoms turns easily.", "The coefficients are the independent ones of one domain, in Voigt's notation, with x along a and y in the plane of a and b. e is for a held strain, and d for a free crystal. Both change sign in the inverted crystal.", "The remaining notes are on the crystal's structure and ground state.", "r²SCAN binds monovalent Cu in halides too weakly against divalent Cu and the metal, by 0.3 to 0.5 eV for each Cu atom in our tests against measurement. So it makes the real CuCl, CuBr and CuI unstable, and halides with less Cu too stable.", "r²SCAN puts Cu's and Ag's filled d levels too high, so such a compound's gap is typically 0.6 to 1.1 eV too narrow, and can close."], "values": {"largest_longitudinal_e_C_per_m2": 0.12, "largest_longitudinal_d_pC_per_N": 3.8, "largest_shear_d_pC_per_N": 7.6, "size_of_hydrostatic_d_pC_per_N": 0.6, "largest_longitudinal_g_mV_m_per_N": 80.2, "largest_thickness_coupling_k2_percent": 0.6, "largest_shear_thickness_coupling_k2_percent": 1.6, "largest_clamped_film_e31f_C_per_m2": 0.19, "largest_harvesting_figure_GPa": 0.81, "e_C_per_m2": {"e11": 0.1, "e12": -0.13, "e13": 0.0, "e15": 0.0, "e24": 0.0, "e26": 0.01, "e31": -0.11, "e32": 0.14, "e33": 0.03, "e35": 0.0}, "d_pC_per_N": {"d11": 3.1, "d12": -1.8, "d13": -0.9, "d15": -0.4, "d24": 0.8, "d26": 1.4, "d31": -3.8, "d32": 1.6, "d33": 2.6, "d35": 1.2}, "elastic_constants_GPa": {"C11": 46.2, "C12": 14.6, "C13": 18.0, "C22": 91.9, "C23": 19.0, "C33": 27.9, "C44": 11.7, "C55": 9.9, "C66": 6.4, "C15": -2.9, "C25": -6.0, "C35": -5.7, "C46": -4.8}}, "structure": {"cell": {"a": 3.937, "b": 7.891, "c": 11.72, "beta": 94.22}, "sites": [["N", "2a", 0, 0.2384, 0], ["H", "2a", 0.173, 0.3768, 0.3935], ["H", "2a", 0.2015, 0.315, 0.8509], ["H", "2a", 0.7372, 0.4905, 0.2074], ["H", "2a", 0.7903, 0.1913, 0.1537], ["Cu", "2a", 0.0133, 0.0076, 0.4692], ["Cu", "2a", 0.4612, 0.1301, 0.6661], ["C", "2a", 0.084, 0.4689, 0.453], ["C", "2a", 0.1012, 0.3596, 0.9293], ["C", "2a", 0.8431, 0.4577, 0.1276], ["C", "2a", 0.8717, 0.2898, 0.0976], ["C", "2a", 0.9552, 0.417, 0.5552], ["S", "2a", 0.946, 0.2024, 0.5991], ["Br", "2a", 0.4595, 0.0547, 0.328]], "relaxed_in": "r²SCAN", "starting_structure": "a measured one from the Crystallography Open Database"}, "ground_state": {"method": "r²SCAN", "program": "dft", "energy_above_hull_meV_per_atom": 233, "magnetic_order": "none"}, "notes_on_the_results": {"notes": ["The longitudinal e is largest in size along (x, y, z) = (−0.97, 0.00, 0.25), at −0.12 C/m². Of that, +0.06 comes from the electrons with the atoms held, and −0.18 from the atoms' shifts, to which the vibration at 88 cm⁻¹ (52% Cu and 35% Br, by kinetic energy) gives −0.13.", "A plate's most nearly longitudinal thickness vibration has a coupling k² of up to 0.6%, with the plate's normal along (x, y, z) = (−0.96, 0.00, 0.27). Along it, the static permittivity with the cell held is 5.3, and the stiffness against stretching is 48 GPa. A shear thickness vibration's k² is up to 1.6%, with the normal along (x, y, z) = (−0.62, 0.00, 0.79). Its motion is along (x, y, z) = (0.70, 0.00, 0.71), with an e of 0.08 C/m² in size and a stiffness at zero field of 8.4 GPa. The static permittivity along that normal is 4.9.", "In a film that its substrate holds in the plane, the transverse coefficient e₃₁,f, which is the charge on its faces for a stretch in the plane, is up to 0.19 C/m² in size, with the film's normal along (x, y, z) = (−0.86, 0.00, 0.51). With that normal, e₃₁,f is +0.19 C/m² for a stretch along (x, y, z) = (0.00, 1.00, 0.00), against +0.03 for one across that. Of the +0.19, −0.13 comes from the electrons with the atoms held, and +0.32 from the atoms' shifts, to which the vibration at 134 cm⁻¹ (71% Cu and 24% Br, by kinetic energy) gives +0.25. The harvesting figure e₃₁,f²/ε is up to 0.81 GPa, with the normal along (x, y, z) = (−0.83, 0.00, 0.56), where the film's relative permittivity is 5.2.", "In size, the largest longitudinal d is 3.8 pC/N, along (x, y, z) = (−0.96, 0.00, 0.29). The largest voltage coefficient g of a plate with electrodes on its faces, which is d over the free crystal's permittivity, both along its normal, is 80.2 mV m/N, along (x, y, z) = (−0.95, 0.00, 0.30). The largest shear coefficient of any cut is 7.6 pC/N in size, with the field along (x, y, z) = (−0.63, 0.00, 0.78), and the shear in a plane that contains the field. The hydrostatic coefficient, which is the polarisation that an equal pressure on all sides gives, is 0.6 pC/N in size."]}, "run_times": {"this_property": ["r²SCAN DFPT Γ-point phonons, permittivity and Born charges with their ground state (28 atoms, 48 k-points, further k-points of its own for the field's response): 3.0 min on 16 vCPUs (Intel Xeon).", "r²SCAN single point with Berry-phase polarisation, 9 runs (28 atoms, 84 k-points): 13 to 23 s each on 16 vCPUs, summing to 2.9 min.", "Together these used 94 vCPU-minutes."]}}